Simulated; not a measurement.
{"formula": "YIrAl", "space_group": "Pnma", "property": "orbital make-up of the electronic states", "method": {"name": "r²SCAN, with Löwdin's projections of the states", "program": "our DFT code", "known_error": "In our tests on 61 crystals, our DFT code and VASP agreed within 0.05 eV on a centre and 1 point on a share nine times in ten, but another choice of orbitals often changes a share by 10 to 60% of itself, and typically moves a centre by 0.1 eV, or by 0.3 for an early metal's d and 0.7 for a metal's p."}, "notes": ["Our DFT code projects the states on free atoms' orbitals, made orthogonal by Löwdin's method, and our own script averages over energy, so counts and shares are approximate.", "A shell's centre is the mean energy of the middle 80% of its filled states, over all its element's atoms, and its marks are the means around their 10% and 90% points. Its count includes its share of the bonds, so a formally empty shell has one too.", "Energies are from the Fermi level, and states are counted down to −12 eV, or −17 for Y 4d and Al 3p. A shell may have gaps between its marks, so its centre is a mean and needn't be a level. Weight in a distant band can pull a mark far out, and the centre too.", "Densities of states are of both spins, and are converged to about 5%, except beside narrow peaks and in dips. Those at the Fermi level are averaged over about 0.1 eV, so beside a steep edge they take in its tail.", "The rest of the states lies in shells that aren't named, such as most elements' outer s, or in no orbital, as between the atoms. Most metals' empty p shells aren't projected on, so their neighbours' counts and shares take in part of that weight.", "The d shell of Y is wide enough to take in part of the neighbours' states, so its weight in the filled states and at the Fermi level can be too high.", "These states are calculated without spin–orbit coupling, which would split Ir 5d."], "structure": {"cell": {"a": 6.869, "b": 4.219, "c": 7.904}, "sites": [["Y", "4c", 0.0311, 0.25, 0.1794], ["Ir", "4c", 0.2701, 0.25, 0.8794], ["Al", "4c", 0.1387, 0.25, 0.5603]], "relaxed_in": "r²SCAN", "starting_structure": "a calculated one from the Materials Cloud three-dimensional crystals database, as copied in the data set Massive Atomic Diversity"}, "values": {"filled_shells": {"Y 4d": {"electrons_per_atom": 2.0, "centre_eV": -2.71, "lower_mark_eV": -5.5, "upper_mark_eV": -0.4}, "Ir 5d": {"electrons_per_atom": 8.2, "centre_eV": -2.73, "lower_mark_eV": -4.1, "upper_mark_eV": -1.5}, "Al 3p": {"electrons_per_atom": 2.1, "centre_eV": -3.21, "lower_mark_eV": -6.0, "upper_mark_eV": -0.4}}, "states_at_the_fermi_level_per_eV_per_atom": 0.55, "mean_states_per_eV_per_atom_in_ranges_from_the_fermi_level": {"−1.5 to 0 eV": 0.47, "−0.3 to 0 eV": 0.57, "0 to 0.3 eV": 0.48, "0 to 1.5 eV": 0.53}, "shares_at_the_fermi_level_percent": {"Y 4d": 38, "Al 3p": 28, "Ir 5d": 22, "the rest": 12}, "states_at_the_fermi_level_per_eV_per_atom_of_its_element": {"Y 4d": 0.62, "Ir 5d": 0.36, "Al 3p": 0.47}}, "ground_state": {"method": "r²SCAN", "program": "our DFT code", "energy_above_hull_meV_per_atom": 0, "magnetic_order": "none"}, "notes_on_the_results": {"notes": ["Within 1.5 eV of the Fermi level the density of states, per eV and atom and averaged over about 0.1 eV, is highest (0.78) at +0.85 eV. Within 1.5 eV of the Fermi level it is lowest (0.31) at −0.95 eV."]}, "run_times": {"this_property": ["Our DFT code, r²SCAN single point with density of states (12 atoms, 225 k-points, 1,440-point k-mesh for the density of states): 17 s on 16 vCPUs (AMD EPYC)."]}}